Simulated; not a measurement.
{"formula": "Bi2SeS2", "space_group": "Immm", "property": "surface energy and band edges", "of": {"face": "(1 0 1)", "termination": "half a plane of Se, with S at 1.20 Å beneath it as cut"}, "method": {"name": "r²SCAN+rVV10 on a slab, with HSE06 for the band edges that are marked so", "program": "dft", "known_error": "In our tests on ten faces, ionisation energies were on average 0.4 eV off in HSE06 and 0.8 in r²SCAN, and up to 1.1 and 1.7 too low (MgO), and seven faces' affinities 0.3 and 0.4 eV off on average, and up to 0.9 and 1.2; the surface energy is untested."}, "notes": ["The cut leaves half of one plane on each side, and a face that ends in a whole plane can have very different values.", "The cut breaks 5.3 Bi–S (2.80 Å) and 5.3 Bi–Se (2.92 Å) bonds per nm², for the two new faces together.", "The slab is bare and stoichiometric. A learned potential (PET-OMat) chose its cut and starting positions, from which r²SCAN+rVV10 relaxed it, with its middle held. A reconstruction may have been missed.", "The remaining notes are on the crystal's structure and ground state.", "The ground state's two gaps alone don't show whether spin–orbit coupling has inverted the bands.", "Without spin–orbit coupling, the gap in r²SCAN+rVV10 of a compound of Pb, Bi or Po can be far wider than the real one, as it is in PbTe and Bi₂Te₃.", "With spin–orbit coupling a gap in r²SCAN+rVV10 is usually too narrow, unless the bands are inverted, so it needn't be nearer the real one than the gap without."], "caution": "Some of these results are doubtful; see the notes after them.", "structure": {"cell": {"a": 4.083, "b": 5.559, "c": 12.976}, "sites": [["Bi", "4i", 0, 0, 0.1607], ["Se", "2b", 0, 0.5, 0.5], ["S", "4j", 0.5, 0, 0.3082]], "relaxed_in": "r²SCAN+rVV10", "starting_structure": "a calculated one from the Alexandria database", "slab": {"atoms": 60, "thickness_A": 23.4, "surface_cell": {"a": 5.56, "b": 13.6, "gamma": 90.0}}}, "values": {"surface_energy_J_per_m2": 0.46, "ionisation_energy_eV": 5.61, "electron_affinity_eV": 4.56, "ionisation_energy_hse06_eV": 5.73, "electron_affinity_hse06_eV": 4.48, "gap_at_face_eV": 1.05, "tensile_surface_stress_averaged_over_directions_N_per_m": 0.1, "outer_atoms_move_out_from_slab_middle_A": {"Se": -0.03}}, "ground_state": {"method": "r²SCAN+rVV10", "program": "dft", "energy_above_hull_meV_per_atom": 81, "magnetic_order": "none"}, "notes_on_the_results": {"notes": ["The final run leaves forces of up to 0.32 eV/Å, so the slab isn't fully relaxed.", "The values leave out spin–orbit coupling, which takes the crystal's gap from 1.05 to 0.32 eV, and can move both band edges. If it inverts the bands, the real face may have states that cross the gap.", "Another cut of this face gives 0.43 J/m².", "The remaining notes are on the crystal's structure and ground state.", "Another structure of this formula, one built by analogy with a form of Bi₂Te₂Se, in space group R-3m, lies 39 meV per atom below the crystal."]}, "run_times": {"this_property": ["The learned potential PET-OMat, first guess at the structure, which DFT may not use (5 atoms): 6 s on 4 vCPUs (AMD EPYC).", "The learned potential PET-OMat, screening and relaxations of candidate slabs, 3 runs (at most 128 atoms): from 34 s (1 face) to 1.9 min (14 faces) on 16 vCPUs, summing to 3.1 min.", "r²SCAN+rVV10 relaxation in a fixed cell, 8 runs (cell with vacuum): from 18 s (20 atoms, 9 k-points, 6 steps) to 2.0 min (40 atoms, 8 k-points, 9 steps) on 16 vCPUs (Intel Xeon), summing to 6.1 min.", "r²SCAN+rVV10 single point, 9 runs: from 6 s (5 atoms, 75 k-points) to 26 s (20 atoms, 15 k-points, cell with vacuum) on 4 vCPUs (Intel Xeon), summing to 2.3 min.", "r²SCAN+rVV10 single point, 7 runs (cell with vacuum): from 12 s (40 atoms, 3 k-points) to 54 s (40 atoms, 8 k-points) on 16 vCPUs (Intel Xeon), summing to 3.0 min.", "r²SCAN+rVV10 single point with band energies, 4 runs (cell with vacuum): from 28 s (20 atoms, 15 k-points, bands at 32 k-points) to 2.0 min (60 atoms, 8 k-points, bands at 18 k-points) on 16 vCPUs (Intel Xeon), summing to 4.1 min.", "r²SCAN+rVV10 single point with band energies, 2 runs (5 atoms, bands at 1 k-point): 5 s (48 k-points) and 7 s (135 k-points) on 4 vCPUs (Intel Xeon).", "HSE06 single point with band energies (5 atoms, 135 k-points, bands at 8 k-points): 11 s on 16 vCPUs (Intel Xeon).", "HSE06 single point, 4 runs (cell with vacuum): from 24 s (30 atoms, 3 k-points) to 2.3 min (40 atoms, 3 k-points) on 16 vCPUs (Intel Xeon), summing to 3.8 min.", "Together these used 5.6 vCPU-hours.", "These runs were for 4 cuts of its faces together."]}}